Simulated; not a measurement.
{"fragment": "N2O", "formula": "N2O", "covered_by": "CH2CHCH2*, 3 in the cell, or 2.7 a nm²", "face": "Mo(110)", "about": "Part of a network of reactions for the thermal atomic layer deposition of Mo on itself. The slab was cut from the crystal at rev-vdW-DF2's lattice (a = 3.149 Å), and is 6.7 Å thick, with its lowest 50% of atoms held. In rev-vdW-DF2's tests of this slab with Cl, CO and an adatom, a finer k-mesh than the energies' moved an energy of adsorption by up to 0.03 eV (1.5%), a wider cell (where the site was the same) by 0.02 eV (0.8%), and more held layers by 0.02 eV (0.9%), where the percentages are of those energies' mean size. ", "method": "Plane-wave PAW DFT in our DFT code. rev-vdW-DF2 made the structures and vibrations, from starts that learned potentials proposed, and r²SCAN+rVV10, optB88-vdW and RPBE are single points on those structures. optB88-vdW is close kin to rev-vdW-DF2, so their agreement shows little. RPBE has no dispersion, so it binds large fragments too weakly, to the slab and to each other. A star marks what is adsorbed. Energies are electronic, with no zero-point energy unless they say so. PET-MAD ran with D3 dispersion. The slab is Mo64, with its lowest 32 atoms held, in a cell of 1.12 nm² by 25 Å, with a dipole correction. Its k-mesh is 2×2 shifted for structures and 3×3 for energies, which are extrapolated from a Gaussian smearing of 0.2 eV. Each energy had a search for lower electronic states. rev-vdW-DF2's also tested for a magnet, and the other methods have spin only where it found one. In a bond or a structure the slab's atoms are marked (s) and the layer's (l), and z is from the slab's highest atom under the layer alone. Atoms count as bonded within 1.22 times the sum of their covalent radii plus 0.1 Å, and hollows of different stacking aren't told apart. Wavenumbers are with the slab held still, so by the reduced mass the stretch of a bond to one of its atoms is too low, by up to about half where that atom is much the lighter. The layer is held still too, so the stretch of a heavy atom's bond to one of its light atoms can be several times too low. The layer's copies are spectators, and whatever the equation names is added to them. Every structure has that same count, which stay whole on the slab but are arranged anew, and its energy is taken against the layer alone, as its own search arranged it, which needn't be the lowest way. What is added can squeeze the spectators into the rest of a small cell, which can cost more than on a wide face at this coverage. Only a metal atom that is added, bare or in a complex, may bond to spectators, and not if one of its ligands is their like. Any other bond to one counts as another species, and so as another step. Whether such a layer would form, or last at a process's temperature, isn't tested here.", "the_layer_alone_in_rev-vdW-DF2": {"copies_by_their_bonds": {"C to 1 Mo; C to 2 Mo; C to 3 Mo; H to 1 Mo (×2)": 2, "C to 1 Mo; C to 3 Mo (×2); H to 1 Mo (×2)": 1}}, "known_errors": ["Against 9 binding energies of H, O and small molecules on Ru, Rh and Ir, derived from measurements, the mean absolute error was 0.33 eV (29% of the mean size) in rev-vdW-DF2, 0.49 (43%) in r²SCAN+rVV10, 0.33 (29%) in optB88-vdW and 0.29 (25%) in RPBE. In rev-vdW-DF2, all of them were too strong. RPBE's error is mostly that of NH₃ and two alkanes, which it binds too weakly or not at all. In rev-vdW-DF2, 7 differences between them of over 0.2 eV (0.61 on average) were 25% off, and 100% had the right sign. So rev-vdW-DF2 missed our pass mark (0.2 eV and 25%, with differences under 50% off and 85% right in sign). Trends between faces are barely tested. No measured case had a halogen, a precursor or a large ligand, or was on Mo or a compound.", "That check is of clean faces. Among spectators only two values were checked, water's binding among O on Ru and CO's barrier to burning among O on Rh (with 0.44 of a layer, against the measured 0.5), and the mean absolute error was 0.18 eV (20% of the mean size) in rev-vdW-DF2, 0.33 (37%) in r²SCAN+rVV10, 0.18 (21%) in optB88-vdW and 0.27 (30%) in RPBE. These are too few for a pass.", "A lower arrangement may exist. A fragment that is no step's reactant has seldom had such a start.", "Of 161 random states and tops on covered faces, a search twice as long from another seed found one lower by over 0.1 eV for 29 (18%), by 1.12 eV at most, and only a higher one for 25. It found one for 1 of the 2 that had none.", "In 14 random cases with no spin in the narrower cells, VASP's r²SCAN+rVV10 gave the saddles' heights over their two ends within 0.008 eV of this program's on average (1.0% of their mean size), and 0.04 eV at worst."], "search": "The learned potential PET-MAD relaxed 56 starts, and then 32 changes to the lowest. The starts brought the free molecule down onto the layer or into a hole in it, or took its poses from the clean face, so a lower form may lie behind a barrier. Some were set aside, as it broke up (13 starts). Another learned potential relaxed the lowest again. DFT relaxed 6 of the proposed structures.", "reaction": "N2O(g) → N2O*", "its_energy_eV": {"covered": {"rev-vdW-DF2": -3.17, "r²SCAN+rVV10": -3.45, "optB88-vdW": -3.24, "RPBE": -1.97, "range": "1.48 eV, 50% of their mean size (0.28 eV without RPBE)", "signs": "agree"}}, "entrance": "PET-MAD pressed the molecule through the layer onto the slab and lifted it off in several ways, and DFT relaxed only the highest point of the lowest one or two, with the height of its centre held and springs that keep its bonds from stretching far, which can raise it. A point whose layer then moved by over 0.8 Å is passed over, so the easiest way in may be lower. It lay 4.8 Å from the slab, and at -0.14 eV against the free molecule in rev-vdW-DF2. So no clear barrier over the gas was seen, but the potential may hide one further in.", "in_rev-vdW-DF2": {"bonded": "N to 3 Mo; N to 1 Mo; O to 2 Mo", "bonds_to_the_slab_Å": {"N1–Mo(s)": [2.05, 2.09, 2.18], "N2–Mo(s)": [2.24], "O3–Mo(s)": [2.02, 2.3]}, "own_bonds_Å": {"N1–N2": 1.32, "N2–O3": 1.57}, "bader_charge_e": -1.74, "bader_charges_e": {"N1": -0.82, "N2": -0.16, "O3": -0.76}, "work_function_eV": {"the_layer_alone": 3.64, "with_it": 3.89}, "wavenumbers_cm-1": "178 247 256 322 385 447 513 680 1084", "to_the_nearest_spectators_Å": ["N2–H(l) 2.44", "N1–H(l) 2.46", "O3–C(l) 3.09"], "structure_Å": "N1 0.00 0.00 1.21; N2 1.12 -0.13 1.89; O3 1.41 -1.65 1.63; Mo(s) -0.21 -1.69 0.00; Mo(s) -1.25 0.99 -0.08; Mo(s) 1.55 0.83 -0.08; Mo(s) 2.53 -1.78 -0.05; H(l) 2.05 2.07 2.37; H(l) -2.16 -0.01 2.38; C(l) -0.75 -3.85 1.87"}, "notes": ["On the clean face it relaxed to N2* + O*."], "doubts": ["Some of these results are doubtful; see the notes after them."], "notes_on_the_results": {"doubts": ["In rev-vdW-DF2 3 of 6 starts of N2O* didn't stay as they were. The lowest of those became N2* + O*, 1.66 eV below the given state, which may be short-lived.", "On PET-MAD 13 of 56 starts of N2O* broke up, so it may split where it reaches the slab, as most of those starts put it in a ready hole in the layer. Its state is only the lowest that stayed whole."]}, "run_times": ["a search for a fragment's layers with the learned potential PET-MAD (128 atoms): 2,305 s on 16 vCPUs (AMD EPYC).", "anneals by molecular dynamics, and relaxations with a learned potential, and not DFT (88 atoms): 115 s on one shared H100.", "relaxations with a learned potential, and not DFT, 2 runs (88 to 91 atoms): 1 to 2 s each on one shared H100.", "rev-vdW-DF2 relaxation of a slab in our DFT code, 10 runs (88 to 91 atoms): 65 to 357 s each on 16 vCPUs (AMD EPYC, Intel Xeon).", "rev-vdW-DF2 single point on a slab in our DFT code, with a search for lower electronic states, 6 runs (88 to 91 atoms): 28 to 418 s each on 16 vCPUs (AMD EPYC).", "a search for a fragment's poses with the learned potential PET-MAD (67 atoms): 565 s on 16 vCPUs (AMD EPYC).", "a search for a fragment's poses among spectators with the learned potential PET-MAD (91 atoms): 1,338 s on 16 vCPUs (Intel Xeon).", "r²SCAN+rVV10 single point on a slab in our DFT code, with a search for lower electronic states, 4 runs (88 to 91 atoms): 159 to 471 s each on 16 vCPUs (AMD EPYC, Intel Xeon).", "optB88-vdW single point on a slab in our DFT code, with a search for lower electronic states, 4 runs (88 to 91 atoms): 41 to 311 s each on 16 vCPUs (AMD EPYC, Intel Xeon).", "RPBE single point on a slab in our DFT code, with a search for lower electronic states, 4 runs (88 to 91 atoms): 41 to 83 s each on 16 vCPUs (AMD EPYC, Intel Xeon).", "rev-vdW-DF2 force constants of an adsorbate by finite differences in our DFT code (91 atoms): 376 s on 16 vCPUs (AMD EPYC).", "rev-vdW-DF2 relaxation with a molecule's height held in our DFT code, with the learned potential PET-MAD choosing the steps, 2 runs (91 atoms): 180 to 385 s each on 16 vCPUs (Intel Xeon)."]}